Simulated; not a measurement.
{"material": "amorphous Si₉₁N₉ at 2.519 g/cm³", "family": "covalent amorphous films", "design": {"base": "Si", "second": "N", "second_percent": 9, "third": null, "third_percent": 0, "fourth": null, "fourth_percent": 0, "packing": 105}, "nominal_atomic_percent": {"N": 9.0, "Si": 91.0}, "method": "One cell of this glass, which learned potentials quenched from the melt and DFT then relaxed. One cell's values scatter about the glass's. Springs hindered gas molecules from forming while it was hot, and where there is Si they also hinder any O from bonding to C or H. The density is an input. So fast a quench leaves far more dangling bonds than a real film has, and the composition may really crystallise or unmix. VASP then calculated the cells in r²SCAN+rVV10 at one k-point, without spin. A cell counts as relaxed if no force is over 0.15 eV/Å. A learned potential proposes how the ions follow a strain or a field, and directions in which it slides are pinned. That can leave one cell's modulus a fifth too high. The moduli are Voigt's averages, an upper bound. Neighbours are counted within 0.4 Å of the sum of their covalent radii but not across four-membered rings, and their means are over the atoms other than hydrogen. The mean bond length averages each kind of bond's median, and leaves out bonds to hydrogen. The formation energy is from the elements' crystals and molecules, whose runs had their own cutoff and k-meshes, with no correction. The electrons' responses are plain r²SCAN's. The spectrum is of independent electrons on a finer mesh, with the empty bands raised by HSE06's shift. The index is at 633 nm, from ε∞ in a finite field, with that spectrum's dispersion. A defect's absorption can pull a cell's index below √ε∞.", "check_against_measurements": {"summary": "Against measurements on deposited films, at their measured densities, this method's mean error, and its root-mean-square error in a change, were: Young's modulus 15% high and 31% (9 cases, and 4 with no value); index 31% high and 76% (10 cases, and 7 with no value); dielectric constant κ 4% low and 23% (13 cases, and 1 with no value). Over amorphous materials of all sorts, they were 1% high and 2% for 50 bond lengths, and 1% high and 13% for 53 coordination numbers. The index did no better than predicting no change. No formation energy or thermal conductivity was compared.", "properties": {"Young's modulus": {"bar": "missed, with an error in a change of 31%, against a bar of 22% and 143% for predicting no change", "least_change_taken_as_resolved": "37%"}, "dielectric constant κ": {"bar": "missed, with an error in a change of 23%, against a bar of 15% and 40% for predicting no change", "least_change_taken_as_resolved": "27%"}, "mean bond length": {"bar": "missed, with an error in a change of 2.7% among films, against a bar of 2% and 22% for predicting no change", "least_change_taken_as_resolved": "4%"}, "mean coordination number": {"bar": "missed, with an error in a change of 13% (15% among films), against a bar of 10% and 69% for predicting no change", "least_change_taken_as_resolved": "17%"}}, "failed": {"refractive index": "an error in a change of 76%, against a bar of 3.5% and 18% for predicting no change"}}, "atoms_in_the_cell": {"N": 8, "Si": 90}, "density_g_per_cm3": 2.519, "youngs_modulus_gpa": 123.889, "mean_coordination": 3.918, "mean_bond_length_angstrom": 2.262, "formation_energy_ev_per_atom": 0.128, "pressure_gpa": 4.098, "bulk_modulus_gpa": 91.329, "shear_modulus_gpa": 48.625, "hse06_gap_between_levels_at_gamma_ev": 0.55, "failures": ["It gave no response to a field. Its ε∞ was very uneven or far too large, as a level in the gap can make it, and is left out."], "structure_from_the_learned_potential": {"cubic_cell_side_angstrom": 12.028, "positions_angstrom": {"N": [[10.253, 6.069, 2.052], [6.74, 2.228, 11.382], [10.499, 2.033, 5.187], [7.842, 4.699, 10.955], [2.092, 11.271, 10.37], [9.975, 6.669, 11.34], [10.22, 4.114, 0.095], [10.693, 3.27, 2.698]], "Si": [[7.655, 4.052, 2.323], [3.071, 10.607, 11.661], [0.266, 8.858, 8.245], [1.898, 10.12, 7.238], [11.985, 3.774, 7.816], [2.87, 11.595, 8.834], [4.757, 1.119, 1.485], [3.184, 7.262, 4.235], [3.198, 8.527, 6.268], [10.569, 10.307, 8.935], [1.403, 5.221, 6.737], [1.296, 6.326, 3.25], [2.263, 10.751, 3.312], [5.653, 1.167, 4.206], [11.698, 9.135, 0.619], [0.617, 5.121, 10.01], [1.318, 1.838, 1.913], [9.28, 0.967, 4.524], [10.805, 10.18, 2.443], [1.481, 1.276, 5.866], [4.494, 10.367, 3.589], [4.964, 9.895, 5.813], [0.888, 4.492, 4.592], [5.169, 4.695, 5.65], [11.889, 1.596, 10.265], [2.213, 3.603, 0.754], [5.214, 8.049, 9.822], [7.493, 8.035, 1.068], [5.254, 5.14, 0.785], [4.582, 4.507, 9.555], [10.304, 2.427, 11.741], [10.721, 0.597, 8.498], [10.005, 9.893, 11.156], [1.999, 8.86, 0.588], [5.44, 6.628, 4.331], [4.996, 1.931, 7.707], [6.667, 10.191, 0.683], [0.024, 7.156, 6.664], [3.626, 7.379, 8.194], [3.402, 2.952, 10.84], [10.011, 4.679, 8.629], [4.251, 3.055, 4.205], [4.224, 3.433, 1.92], [5.544, 0.111, 6.294], [2.259, 6.939, 11.454], [3.724, 5.172, 7.469], [7.526, 2.46, 4.127], [8.114, 7.88, 7.188], [6.645, 8.35, 5.414], [11.447, 1.8, 6.629], [10.768, 3.581, 4.409], [7.301, 7.235, 9.246], [11.81, 7.728, 4.451], [6.556, 6.2, 2.315], [7.06, 11.667, 7.986], [8.947, 8.799, 2.671], [6.214, 11.469, 2.632], [9.211, 5.234, 5.108], [1.515, 7.173, 9.289], [9.638, 0.089, 2.272], [2.662, 0.046, 1.462], [8.258, 1.416, 11.038], [1.092, 5.663, 0.906], [5.191, 1.423, 11.251], [8.692, 10.055, 7.619], [1.541, 2.942, 9.398], [11.301, 10.014, 4.654], [3.217, 8.773, 2.541], [2.007, 2.563, 4.06], [8.587, 11.461, 0.205], [5.192, 11.905, 9.421], [9.907, 6.359, 7.018], [11.059, 1.805, 1.809], [6.948, 4.879, 9.446], [9.849, 4.435, 1.761], [11.051, 6.805, 0.687], [7.385, 3.978, 5.865], [9.829, 6.859, 3.543], [9.531, 5.074, 10.882], [4.369, 6.285, 11.045], [8.739, 7.872, 11.081], [8.487, 1.284, 8.742], [7.637, 10.006, 4.08], [0.764, 11.767, 11.409], [5.199, 10.114, 10.915], [1.169, 11.13, 5.294], [6.948, 3.779, 0.089], [2.683, 1.653, 7.791], [8.095, 3.45, 8.0], [9.253, 10.862, 5.512]]}}, "structure_relaxed_by_dft": {"cubic_cell_side_angstrom": 12.028, "positions_angstrom": {"N": [[10.161, 6.077, 2.034], [6.734, 2.244, 11.319], [10.52, 2.035, 5.139], [7.827, 4.72, 10.954], [2.122, 11.401, 10.38], [10.005, 6.65, 11.3], [10.181, 4.092, 0.103], [10.731, 3.301, 2.68]], "Si": [[7.61, 3.981, 2.329], [3.011, 10.663, 11.73], [0.266, 8.863, 8.26], [1.904, 10.16, 7.3], [0.053, 3.72, 7.735], [2.958, 11.636, 8.841], [4.863, 1.118, 1.458], [3.186, 7.289, 4.229], [3.107, 8.5, 6.288], [10.544, 10.284, 8.922], [1.454, 5.225, 6.685], [1.326, 6.346, 3.209], [2.238, 10.731, 3.353], [5.578, 1.184, 4.481], [11.662, 9.074, 0.663], [0.51, 5.004, 9.947], [1.376, 1.822, 1.887], [9.277, 0.984, 4.471], [10.81, 10.189, 2.46], [1.516, 1.261, 5.814], [4.476, 10.432, 3.662], [4.926, 9.806, 5.872], [0.895, 4.519, 4.556], [5.211, 4.778, 5.636], [11.799, 1.581, 10.172], [2.306, 3.619, 0.804], [5.182, 8.037, 9.837], [7.547, 7.998, 1.084], [5.231, 5.15, 0.777], [4.567, 4.53, 9.553], [10.302, 2.398, 11.748], [10.689, 0.554, 8.41], [10.006, 9.9, 11.168], [1.955, 8.912, 0.631], [5.445, 6.679, 4.307], [4.998, 2.151, 7.143], [6.652, 10.119, 0.753], [0.084, 7.172, 6.642], [3.563, 7.369, 8.218], [3.396, 2.959, 10.828], [10.103, 4.676, 8.64], [4.25, 3.08, 4.307], [4.341, 3.399, 1.984], [5.469, 12.005, 6.444], [2.226, 7.002, 11.482], [3.753, 5.186, 7.447], [7.477, 2.439, 4.179], [8.119, 7.857, 7.181], [6.66, 8.366, 5.401], [11.464, 1.748, 6.567], [10.793, 3.602, 4.392], [7.281, 7.25, 9.242], [11.819, 7.713, 4.428], [6.56, 6.172, 2.307], [7.046, 11.665, 8.065], [8.93, 8.844, 2.714], [6.182, 11.48, 2.622], [9.257, 5.262, 5.125], [1.443, 7.137, 9.326], [9.671, 0.106, 2.236], [2.784, 0.047, 1.563], [8.255, 1.405, 11.015], [1.09, 5.648, 0.887], [5.196, 1.406, 11.197], [8.665, 10.046, 7.614], [1.546, 2.835, 9.378], [11.274, 10.005, 4.681], [3.265, 8.8, 2.524], [2.02, 2.59, 4.035], [8.553, 11.449, 0.215], [5.238, 11.73, 9.553], [9.969, 6.376, 7.041], [11.116, 1.816, 1.811], [6.937, 4.893, 9.438], [9.801, 4.418, 1.776], [11.03, 6.772, 0.693], [7.418, 4.028, 5.85], [9.814, 6.881, 3.548], [9.523, 5.058, 10.883], [4.317, 6.292, 11.062], [8.753, 7.861, 11.088], [8.487, 1.3, 8.713], [7.605, 10.072, 4.09], [0.716, 11.807, 11.343], [5.13, 10.024, 11.055], [1.145, 11.103, 5.338], [6.924, 3.784, 0.078], [2.769, 1.653, 7.697], [8.128, 3.466, 7.984], [9.239, 10.903, 5.516]]}}, "run_times": ["melt and quenches on learned NEPs in LAMMPS, and an anneal on PET-MAD-S 1.6, 6 runs (97 to 104 atoms): 3,754 to 4,125 s each on 4 vCPUs (AMD EPYC).", "r²SCAN+rVV10 relaxation in VASP, 6 runs (97 to 104 atoms): 510 to 1,634 s each on 16 vCPUs (AMD EPYC, Intel Xeon).", "r²SCAN response to a field in VASP, 2 runs (98 to 104 atoms): 2,443 to 2,657 s each on 16 vCPUs (AMD EPYC).", "r²SCAN+rVV10 force constants in VASP, 2 runs (98 to 104 atoms): 1,173 to 1,296 s each on 16 vCPUs (AMD EPYC).", "r²SCAN+rVV10 elastic constants in VASP, 6 runs (97 to 104 atoms): 806 to 2,035 s each on 16 vCPUs (AMD EPYC, Intel Xeon).", "HSE06 levels in VASP, 4 runs (98 to 104 atoms): 137 to 183 s each on 16 vCPUs (AMD EPYC, Intel Xeon).", "r²SCAN optical spectrum in VASP, 4 runs (98 to 104 atoms): 435 to 630 s each on 16 vCPUs (Intel Xeon).", "r²SCAN response to a field in VASP, with no result, 2 runs: 95 to 131 s each on 16 vCPUs (AMD EPYC)."]}